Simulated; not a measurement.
{"formula": "Li3Ga2", "space_group": "R-3m", "property": "relaxed structure and formation energy", "method": {"name": "r²SCAN", "program": "dft", "known_error": "On alloys and other crystals with few anions or none in our tests, it missed measured formation enthalpies by 0.05 eV per atom and volumes by 1.5% on average. Its competing phases and elements may have used one too. Put on one zero, their energies agreed within 0.13 meV per atom in nine of ten, but about one magnetic run in fifty ended in another state."}, "notes": ["A learned potential took the relaxation's first steps, and DFT finished it. No distortion of lower symmetry was looked for, except any that an order of spins or orbitals brings, so the crystal may be unstable against one.", "The hull is built from a list of measured and predicted phases of these elements, in the same method. Most of those were relaxed by a learned potential and then loosely by DFT, which in a few left the potential's cell as it was.", "The states at the Fermi level are averaged over about 0.1 eV.", "A label such as Li1 counts that element's sites, in the structure's order.", "The formation energy is relative to bcc Li and α-Ga.", "Our list of phases has no other structure of this formula, so none was compared."], "structure": {"cell": {"a": 4.321, "c": 13.802}, "sites": [["Li", "3a", 0, 0, 0], ["Li", "6c", 0, 0, 0.4039], ["Ga", "6c", 0, 0, 0.199]], "relaxed_in": "r²SCAN", "before_relaxation": {"source": "a measured one from the Crystallography Open Database", "space_group": "R-3m", "cell": {"a": 4.367, "c": 13.896}, "sites": [["Li", "3a", 0, 0, 0], ["Li", "6c", 0, 0, 0.405], ["Ga", "6c", 0, 0, 0.1987]]}}, "values": {"formation_energy_eV_per_atom": -0.354, "energy_above_hull_meV_per_atom": 0, "cohesive_energy_eV_per_atom": 2.44, "band_gap_eV": 0.0, "states_at_fermi_level_per_eV_per_atom": 0.18, "unenhanced_sommerfeld_coefficient_mJ_per_K2_per_mol_of_atoms": 0.42, "density_g_per_cm3": 3.58, "volume_Å3_per_atom": 14.88, "magnetic_order": "none", "dimensions_of_bonding": 3, "is_polar": false, "nearest_neighbours_Å": {"Li–Ga": 2.65, "Li–Li": 2.65}, "neighbours": {"Li1": "6 Li at 2.68 Å and 8 Ga (2 at 2.75 and 6 at 3.11 Å)", "Li2": "7 Ga (3 at 2.65, 1 at 2.83 and 3 at 3.06 Å) and 7 Li (1 at 2.65, 3 at 2.68 and 3 at 3.16 Å)", "Ga": "11 Li at 2.65 to 3.11 Å and 3 Ga at 2.65 Å"}, "lowest_mixture_of_other_formulas": [{"formula": "Li5Ga4", "space_group": "P-3m1", "share_of_atoms": 0.6, "formation_energy_eV_per_atom": -0.366, "structure_is_from": "the Materials Project"}, {"formula": "Li2Ga", "space_group": "Cmcm", "share_of_atoms": 0.4, "formation_energy_eV_per_atom": -0.323, "structure_is_from": "the Materials Project"}], "energy_above_that_mixture_meV_per_atom": -5}, "measured": ["Measured at an unlisted temperature: a = 4.367 Å and c = 13.896 Å (Zeitschrift für Naturforschung B 32, 631, 1977; COD 7221231). The relaxed volume is 2.8% smaller. In the measured cell, the relaxed fractional coordinates put every atom within 0.02 Å of its measured place.", "Measured: volume 15.30 Å³/atom (diffraction)."], "notes_on_the_results": {"notes": ["The relaxed crystal is itself among the listed phases, one from the Materials Project, and the Materials Project or the COD lists a sample in its space group.", "No moments survive from a start with parallel spins."]}, "run_times": {"relaxation_and_ground_state": ["r²SCAN single point, 4 runs (5 atoms): from 5 s (448 k-points, light settings) to 12 s (128 k-points, spin-polarised) on 4 vCPUs, summing to 32 s.", "r²SCAN relaxation (5 atoms, 675 k-points, 6 steps): 10 s on 4 vCPUs (AMD EPYC).", "r²SCAN relaxation (5 atoms, 1,600 k-points, 4 steps): 7 s on 16 vCPUs (AMD EPYC).", "r²SCAN single point with band energies (5 atoms, 675 k-points, bands at 292 k-points): 10 s on 4 vCPUs (AMD EPYC).", "Together these used 5.3 vCPU-minutes."]}}